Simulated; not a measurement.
{"formula": "TaNi4Pt", "space_group": "F-43m", "property": "magnetic ground state among collinear orders", "method": {"name": "r²SCAN", "program": "dft", "known_error": "On metals of V to Ni other than oxides and halides in our tests, it told rightly whether a magnet has a net moment or is an antiferromagnet in 82 of 96, made strong magnets' net moments 14% too large on average, and gave moments to 13 of 22 that have no magnetic order. Its competing phases and elements may have used any of our builds. Put on one zero, their energies agreed within 0.13 meV per atom in nine of ten, but about one magnetic run in fifty ended in another state."}, "notes": ["The moments are spins alone, and a site's is that within a sphere whose radius is about 0.4 of its atom's shortest bond.", "The values with spin–orbit coupling rest on a further run, with no atom moved and the spins started along c. All the others leave it out.", "Moments that are too large can reverse the polarisation's sign, as they do in iron.", "In our tests r²SCAN made most magnetic metals' net moments too large, a few by over half. A weak moment can be several times too large, and even a large one may not be real."], "caution": "Some of these results are doubtful; see the notes after them.", "structure": {"cell": {"a": 6.621}, "sites": [["Ta", "4a", 0, 0, 0], ["Ni", "16e", 0.6248, 0.6248, 0.6248], ["Pt", "4c", 0.25, 0.25, 0.25]], "relaxed_in": "r²SCAN", "starting_structure": "a calculated one from the Alexandria database"}, "values": {"magnetic_order": "ferromagnetic", "kind_of_order_is_decided_in_this_method": false, "net_moment_μB_per_formula_unit": 0.85, "magnetisation_T": 0.14, "site_moments_μB": {"Ta": -0.06, "Ni": 0.26}, "spin_polarisation_at_fermi_level_percent": -13, "with_spin_orbit": {"sizes_of_spin_moments_μB": {"Ni": 0.29}, "net_spin_moment_μB_per_formula_unit": 0.96}, "without_it_on_the_same_k_points": {"sizes_of_spin_moments_μB": {"Ni": 0.29}, "net_spin_moment_μB_per_formula_unit": 0.97}, "list_of_orders": [{"order": "parallel spins", "energy_meV_per_magnetic_atom": 0}, {"order": "spins opposed in half of the Ni–Ni pairs at 4.05 Å (0.2 μB on only 3/4 of the Ni)", "energy_meV_per_magnetic_atom": 2.8}, {"order": "no moments", "energy_meV_per_magnetic_atom": 5.1}]}, "ground_state": {"method": "r²SCAN", "program": "dft", "energy_above_hull_meV_per_atom": 0}, "notes_on_the_results": {"notes": ["By their coarse meshes of k-points, the list's energies can be several meV off.", "The polarisation is averaged over about 0.1 eV, and is negative since it favours the minority spin.", "The magnetic order is undecided, since the lowest states are too close to rank with confidence. One of them has opposed spins and no net moment, and the values are for another. DFT often gives a metal weak moments that the real one lacks, so this one's may not be real.", "This is the lowest state found from eight collinear starts. The list's distances and energies, per Ni, are from rougher runs with fewer k-points, on the structure relaxed from parallel spins. With the two compared states relaxed and with the full k-points, the best other state lies 3.0 meV per Ni higher."]}}